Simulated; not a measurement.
{"formula": "Ag6RhBr12", "space_group": "R-3", "property": "orbital make-up of the electronic states", "method": {"name": "r²SCAN+rVV10, with Löwdin's projections of the states", "program": "our DFT code", "known_error": "In our tests on 61 crystals, our DFT code and VASP agreed within 0.05 eV on a centre and 1 point on a share nine times in ten, but another choice of orbitals often changes a share by 10 to 60% of itself, and typically moves a centre by 0.1 eV, or by 0.3 for an early metal's d and 0.7 for a metal's p."}, "notes": ["Our DFT code projects the states on free atoms' orbitals, made orthogonal by Löwdin's method, and our own script averages over energy, so counts and shares are approximate.", "A shell's centre is the mean energy of the middle 80% of its filled states, over all its element's atoms, and its marks are the means around their 10% and 90% points. Its count includes its share of the bonds, so a formally empty shell has one too.", "Energies are from the Fermi level, and states are counted down to −12 eV, or −17 for Br 4p. A shell may have gaps between its marks, so its centre is a mean and needn't be a level. Weight in a distant band can pull a mark far out, and the centre too.", "Densities of states are of both spins, and are converged to about 5%, except beside narrow peaks and in dips. Those at the Fermi level are averaged over about 0.1 eV, so beside a steep edge they take in its tail.", "The rest of the states lies in shells that aren't named, such as most elements' outer s, or in no orbital, as between the atoms. Most metals' empty p shells aren't projected on, so their neighbours' counts and shares take in part of that weight.", "These states are calculated without spin–orbit coupling, which would split Br 4p."], "caution": "The crystal's structure or ground state is in some doubt; see the notes after the results.", "values": {"filled_shells": {"Ag 4d": {"electrons_per_atom": 9.8, "centre_eV": -3.14, "lower_mark_eV": -4.5, "upper_mark_eV": -1.5}, "Rh 4d": {"electrons_per_atom": 7.8, "centre_eV": -2.57, "lower_mark_eV": -4.7, "upper_mark_eV": -0.6}, "Br 4p": {"electrons_per_atom": 5.4, "centre_eV": -2.7, "lower_mark_eV": -4.8, "upper_mark_eV": -0.7}}, "states_at_the_fermi_level_per_eV_per_atom": 0.44, "mean_states_per_eV_per_atom_in_ranges_from_the_fermi_level": {"−1.5 to 0 eV": 0.96, "−0.3 to 0 eV": 0.35, "0 to 0.3 eV": 0.52, "0 to 1.5 eV": 0.1}, "shares_at_the_fermi_level_percent": {"Br 4p": 65, "Ag 4d": 29, "Rh 4d": 5, "the rest": 1}, "states_at_the_fermi_level_per_eV_per_atom_of_its_element": {"Ag 4d": 0.41, "Rh 4d": 0.41, "Br 4p": 0.46}}, "structure": {"cell": {"a": 11.65, "c": 12.681}, "sites": [["Ag", "18f", 0.0328, 0.2676, 0.6526], ["Rh", "3a", 0, 0, 0], ["Br", "18f", 0.0156, 0.1966, 0.3803], ["Br", "18f", 0.0224, 0.1834, 0.8866]], "relaxed_in": "r²SCAN+rVV10", "starting_structure": "a calculated one from the Alexandria database"}, "ground_state": {"method": "r²SCAN+rVV10", "program": "our DFT code", "energy_above_hull_meV_per_atom": 32, "magnetic_order": "none"}, "notes_on_the_results": {"notes": ["Within 1.5 eV of the Fermi level the density of states, per eV and atom and averaged over about 0.1 eV, is highest (1.52) at −0.80 eV. Unaveraged, it is under 0.002, as in a gap or a very light band, from about +0.27 to +1.52 eV.", "The remaining notes are on the crystal's structure and ground state.", "The crystal's relaxation moved far from the starting structure.", "The crystal's strongest bonds, judged by their lengths, formed layers before its relaxation, and now form a three-dimensional network.", "By the formula's charges, there are holes on its Ag or its anions, which r²SCAN+rVV10 may spread too far. So the real crystal may have moments or a gap, as most other salts with such holes do in our calculations."]}, "run_times": {"this_property": ["Our DFT code, r²SCAN+rVV10 single point with density of states (19 atoms, 5×5×5 k-mesh, 9×9×9 k-mesh for the density of states): 1.8 min on 16 vCPUs (Intel Xeon)."]}}